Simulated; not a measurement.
{"formula": "Hf2In3", "space_group": "Fdd2", "property": "plasma frequency and Fermi velocity", "method": {"name": "r²SCAN", "program": "The DFT code and BoltzTraP2 26.3.1", "known_error": "In our tests on 28 metals, its plasma frequencies missed the measured ones by 13% in the median and were mostly too high, most of all in the magnets Fe and FeSn, at 1.7 and 2.6 times the measured."}, "notes": ["BoltzTraP2 interpolated the bands from 195 irreducible k-points. The sums over the Fermi surface are at 300 K, without spin–orbit coupling. The plasma frequency is Drude's, unscreened. All electrons are taken to have one mean free path λ, which isn't calculated. Correlations that make electrons heavier are left out."], "caution": "The crystal's structure or ground state is in some doubt; see the notes after the results.", "values": {"plasma_frequency_eV": 3.21, "rms_fermi_velocity_1e5_m_per_s": 4.57, "resistivity_times_mean_free_path_1e-16_ohm_m2": 23.4, "lowest_plasma_frequency_eV": 2.76, "highest_plasma_frequency_eV": 3.84, "resistivity_times_mean_free_path_along_best_axis_1e-16_ohm_m2": 17.3, "resistivity_times_mean_free_path_along_worst_axis_1e-16_ohm_m2": 29.2}, "structure": {"cell": {"a": 10.284, "b": 14.589, "c": 5.798}, "sites": [["Hf", "16b", 0.0497, 0.1984, 0], ["In", "8a", 0, 0, 0.0885], ["In", "16b", 0.0604, 0.1075, 0.523]], "relaxed_in": "r²SCAN", "starting_structure": "a calculated one from the Alexandria database"}, "ground_state": {"method": "r²SCAN", "program": "dft", "energy_above_hull_meV_per_atom": 58, "magnetic_order": "none"}, "notes_on_the_results": {"notes": ["The plasma frequency is 3.84 eV along c, 2.93 along a and 2.76 along b, with a root mean square of 3.21. On their own k-mesh, these sums have 0.41 states per eV and atom at the Fermi level.", "The resistivity times λ is 17.3 × 10⁻¹⁶ Ω m² along c, 27.6 along a and 29.2 along b, with a harmonic mean of 23.4.", "The remaining notes are on the crystal's structure and ground state.", "Another structure of this formula, one from Alexandria in space group P4/m, lies 55 meV per atom below the crystal."]}, "run_times": {"this_property": ["r²SCAN single point with band energies, 3 runs (10 atoms, 240 k-points): from 17 s (bands at 77 k-points) to 58 s (bands at 320 k-points) on 16 vCPUs (Intel Xeon), summing to 2.0 min.", "BoltzTraP2, band interpolation and Boltzmann transport, 2 runs (10 atoms, 5 bands): 3 s (77 irreducible k-points) and 4 s (195 irreducible k-points) on 4 vCPUs (AMD EPYC).", "Together these used 32 vCPU-minutes."]}}